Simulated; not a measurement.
{"material": "amorphous SiO₂/largely crystalline HfO₂ with an oxide layer of 75% Ga and 25% Nd", "family": "dipole layers between amorphous silica and largely crystalline hafnia", "design": {"dopant": "Ga", "codopant": "Nd", "share": 25}, "added_cations_1e14_per_cm2": {"Ga": 5.44, "Nd": 1.81}, "method": "Learned potentials made this structure. NEP89 quenched the two films, and PET-MAD relaxed them, and then, with every mass set to 25 u, melted the middle of the stack at 5000 K, held it at 3200 K for 4.5 ps, cooled it to 1400 K in 9 ps and then to 100 K, and relaxed it. r²SCAN in our DFT code at 500 eV (PAW, Γ point, dipole correction) then relaxed it for up to 12 steps, towards 0.12 eV/Å. Atoms tagged 0 stayed where the potentials put them, and those tagged 2 moved as one body. The undoped stacks' and crystalline oxides' values were calculated beforehand in our DFT code, with the same PAW files. A threshold shift is the vacuum step of a blank, which is the same stack with a layer of HfO₂, less this stack's. The learned potential is poor for open 4f shells, so it melted La in place of Nd, and only the DFT relaxation tells the two apart. There Nd is trivalent, with its 4f electrons held in the core, so their levels are left out of the gap.", "check_against_measurements": "This method missed its check: for six elements, differences between mean shifts were 0.32 V off, where 0.25 was allowed and predicting no change gives 0.44. That supports a large change's direction, and not its size. The other quantities are unchecked. No measured shift was compared for Ga. No measured shift was compared for Nd.", "limits": "There is no silicon channel, gate metal or fixed charge, and the layer was put at the interface by hand. The potentials have no explicit long-range electrostatics. PET-MAD's energies favour large dipoles more than r²SCAN's do, so it probably exaggerates differences between layers. The slab's free faces can set its gap. The melt's height is fixed by an assumed volume for each oxide, which the added thickness mostly repeats.", "note": "This is one small glass. Its step scatters from glass to glass by 0.6 to 1.2 V, depending on the layer, so only the mean of many is a prediction. A state's shares are as our DFT code divides it among the atoms, and another division would give other shares.", "caution": "Some of these results are doubtful; see the notes after them.", "zero_of_the_shifts": "The blank only adds HfO₂ to HfO₂, which should shift nothing, yet its vacuum step lies 0.26 ± 0.05 V from that of the stack with no layer, for an unknown cause. So the zero of these shifts is unsure by about that much, and those from the blank were mostly more negative than the measured ones. This layer's mean shift is negative from the blank and positive from the stack with no layer, so the calculation doesn't show which way it moves a threshold.", "threshold_shift_of_all_cells_V": {"mean": -0.177, "standard_error": 0.075, "cells": 128, "mean_from_the_stack_with_no_layer": 0.088}, "r2SCAN": {"vacuum_step_hafnia_less_silica_eV": -0.007, "slab_gap_eV": 2.966, "highest_filled_state_shares": {"Si": 0.0, "O": 0.93, "Hf": 0.02, "Ga": 0.02, "Nd": 0.03}, "lowest_empty_state_shares": {"Si": 0.45, "O": 0.55, "Hf": 0.0, "Ga": 0.0, "Nd": 0.0}, "threshold_shift_V": -1.536, "largest_force_left_eV_per_angstrom": 0.137, "dopants": {"Ga": {"effective_coordination_number": 3.87, "oxygen_bond_angstrom": 1.853, "share_of_its_oxygens_on_Si": 0.4, "share_of_its_oxygens_on_Hf": 0.6}, "Nd": {"effective_coordination_number": 4.73, "oxygen_bond_angstrom": 2.367, "share_of_its_oxygens_on_Si": 0.55, "share_of_its_oxygens_on_Hf": 0.45}}, "Si_O_Si_bridges": 38, "oxygens_on_one_Si": 19, "O_O_bonds": 0}, "structure_from_the_learned_potentials": {"cell_angstrom": [10.5, 10.5, 29.0], "elements": "Si O Si Si Si O O O O Si O O Si O O O O O Si O O Si O O Si Si O Si O Si O O O O Si O O Si O Si O O O Si Si O Si Si Si O Si O O O Si O O O O O O O O Si O O O O O Si O O Hf O Hf O O O O O O Hf O O O Hf Hf O Hf O O Hf Hf Hf O O Hf O Hf O O Hf Hf Hf O Hf O O O Hf O O Hf Hf Hf O O O O O O Hf O O Hf O O O O O O O O O O Hf O O Hf Hf O O O O O O O Ga O O Ga O O Ga O Ga O Ga Nd O O O Ga Nd", "tags": "00001001110001000001110011011001110110111000011011000011100110111100100022121212221221212222211121112112212222112212212112211122222111111211111111111111111111111111", "positions_angstrom": [[8.664, 9.329, 6.348], [10.185, 8.838, 6.287], [7.684, 6.596, 6.201], [7.259, 2.282, 8.627], [9.295, 6.981, 10.822], [2.057, 10.131, 6.269], [5.978, 1.662, 7.833], [5.96, 0.091, 17.88], [7.182, 4.862, 12.88], [2.768, 2.376, 9.232], [9.453, 3.037, 5.354], [3.985, 9.291, 7.744], [4.941, 5.082, 6.374], [0.99, 0.568, 13.369], [10.035, 4.465, 7.603], [1.264, 8.725, 8.333], [8.048, 9.364, 7.868], [1.68, 3.224, 8.4], [7.469, 8.053, 8.668], [4.114, 1.034, 11.888], [3.22, 7.423, 9.446], [4.335, 9.319, 14.806], [6.226, 5.941, 5.858], [8.746, 0.332, 5.738], [5.314, 4.334, 9.267], [7.245, 4.674, 11.261], [8.416, 2.32, 7.512], [9.862, 7.748, 13.905], [4.145, 3.24, 9.476], [5.539, 1.998, 6.287], [4.389, 0.881, 6.017], [9.048, 0.89, 12.244], [0.301, 7.141, 10.019], [7.544, 1.101, 9.668], [3.386, 0.126, 7.058], [1.934, 2.253, 10.615], [0.902, 4.768, 10.122], [2.026, 5.938, 6.222], [8.782, 7.036, 14.852], [4.745, 10.082, 11.944], [6.817, 3.788, 8.927], [6.88, 1.986, 5.365], [7.811, 8.13, 5.6], [4.512, 8.522, 9.045], [0.859, 4.606, 8.517], [9.46, 9.317, 13.856], [9.957, 0.302, 13.538], [1.22, 8.806, 6.711], [1.299, 3.643, 11.323], [5.767, 5.108, 10.639], [9.922, 4.499, 5.974], [8.8, 5.603, 5.579], [1.813, 5.718, 7.822], [5.887, 7.891, 8.527], [1.615, 3.692, 16.501], [10.396, 3.314, 12.008], [6.364, 10.196, 12.267], [4.932, 5.23, 7.978], [3.539, 5.602, 5.756], [9.686, 7.28, 12.328], [4.898, 0.332, 15.061], [0.9, 5.006, 5.458], [4.655, 9.295, 10.454], [1.638, 7.45, 9.21], [8.239, 8.023, 10.107], [8.515, 5.557, 10.699], [4.967, 3.49, 6.063], [1.839, 7.519, 5.968], [2.39, 4.009, 12.407], [8.409, 1.913, 5.94], [7.998, 6.759, 7.816], [3.024, 1.074, 8.302], [6.255, 5.332, 22.12], [7.366, 3.582, 21.83], [4.871, 10.314, 19.524], [10.088, 0.08, 21.632], [0.622, 1.918, 20.007], [7.697, 1.833, 23.644], [3.117, 8.864, 15.858], [4.888, 1.83, 23.596], [10.087, 3.575, 21.628], [3.59, 0.079, 23.219], [4.053, 6.117, 16.246], [2.118, 0.079, 21.827], [7.368, 0.084, 21.83], [2.097, 6.934, 15.882], [1.003, 1.829, 22.109], [6.091, 5.661, 20.002], [1.005, 8.829, 22.111], [2.446, 8.83, 23.641], [2.446, 1.832, 23.635], [8.843, 3.58, 23.217], [1.005, 5.328, 22.11], [10.002, 3.685, 19.454], [3.868, 8.433, 19.065], [8.129, 0.188, 19.235], [6.256, 8.834, 22.118], [6.728, 7.041, 17.526], [0.044, 7.043, 19.388], [7.939, 3.463, 19.397], [4.839, 0.082, 21.636], [7.201, 1.798, 18.458], [7.222, 5.157, 18.453], [8.842, 0.082, 23.218], [7.699, 5.331, 23.646], [8.783, 2.895, 13.008], [10.14, 1.83, 23.588], [4.889, 5.331, 23.594], [2.117, 7.079, 21.828], [6.252, 1.833, 22.119], [9.219, 8.457, 18.833], [3.057, 3.353, 17.134], [3.591, 7.079, 23.22], [3.588, 3.579, 23.219], [7.426, 8.979, 18.157], [10.086, 7.078, 21.628], [4.889, 8.829, 23.591], [4.452, 3.521, 14.721], [2.446, 5.329, 23.64], [0.62, 10.344, 17.667], [7.39, 2.04, 16.427], [8.845, 7.08, 23.219], [7.699, 8.836, 23.645], [3.158, 0.467, 18.777], [9.518, 2.705, 16.268], [5.757, 1.731, 19.944], [4.838, 7.08, 21.635], [10.141, 5.328, 23.585], [4.838, 3.58, 21.636], [2.118, 3.581, 21.823], [10.141, 8.825, 23.587], [8.524, 4.462, 16.903], [1.038, 8.945, 19.897], [6.242, 8.802, 19.953], [6.894, 2.226, 13.76], [6.919, 0.562, 15.24], [1.312, 7.374, 17.655], [7.367, 7.083, 21.835], [10.142, 0.187, 19.32], [2.224, 9.335, 18.115], [0.836, 5.215, 20.034], [3.483, 5.483, 19.343], [1.671, 5.051, 15.654], [9.072, 5.721, 19.133], [9.181, 1.302, 14.645], [6.465, 5.267, 15.325], [0.988, 2.516, 15.581], [4.564, 6.847, 19.763], [9.25, 3.999, 14.572], [7.638, 3.085, 11.272], [4.518, 4.266, 16.422], [0.475, 3.832, 17.643], [9.381, 1.931, 18.13], [5.722, 6.869, 15.972], [7.8, 9.696, 16.314], [7.393, 0.896, 11.408], [0.862, 7.509, 14.441], [8.344, 5.398, 15.33], [2.806, 2.006, 13.524], [5.609, 8.347, 15.007], [5.684, 3.844, 17.806], [3.999, 9.244, 13.178], [6.066, 3.879, 14.032], [3.662, 3.384, 19.505]]}, "structure_after_r2SCAN": {"cell_angstrom": [10.5, 10.5, 29.0], "elements": "Si O Si Si Si O O O O Si O O Si O O O O O Si O O Si O O Si Si O Si O Si O O O O Si O O Si O Si O O O Si Si O Si Si Si O Si O O O Si O O O O O O O O Si O O O O O Si O O Hf O Hf O O O O O O Hf O O O Hf Hf O Hf O O Hf Hf Hf O O Hf O Hf O O Hf Hf Hf O Hf O O O Hf O O Hf Hf Hf O O O O O O Hf O O Hf O O O O O O O O O O Hf O O Hf Hf O O O O O O O Ga O O Ga O O Ga O Ga O Ga Nd O O O Ga Nd", "tags": "00001001110001000001110011011001110110111000011011000011100110111100100022121212221221212222211121112112212222112212212112211122222111111211111111111111111111111111", "positions_angstrom": [[8.664, 9.329, 6.348], [10.185, 8.838, 6.287], [7.684, 6.596, 6.201], [7.259, 2.282, 8.627], [9.3, 7.061, 10.847], [2.057, 10.131, 6.269], [5.978, 1.662, 7.833], [6.07, 0.784, 17.56], [7.331, 5.027, 12.845], [2.766, 2.382, 9.252], [9.453, 3.037, 5.354], [3.985, 9.291, 7.744], [4.941, 5.082, 6.374], [1.242, 0.885, 13.26], [10.035, 4.465, 7.603], [1.264, 8.725, 8.333], [8.048, 9.364, 7.868], [1.68, 3.224, 8.4], [7.469, 8.053, 8.668], [4.151, 1.207, 11.756], [3.225, 7.445, 9.465], [4.342, 9.813, 14.707], [6.226, 5.941, 5.858], [8.746, 0.332, 5.738], [5.319, 4.345, 9.276], [7.289, 4.745, 11.239], [8.416, 2.32, 7.512], [10.054, 8.068, 13.836], [4.148, 3.254, 9.464], [5.539, 1.998, 6.287], [4.389, 0.881, 6.017], [9.156, 1.152, 12.267], [0.299, 7.21, 10.057], [7.626, 1.158, 9.677], [3.386, 0.126, 7.058], [1.904, 2.33, 10.623], [0.951, 4.85, 10.095], [2.026, 5.938, 6.222], [9.051, 7.427, 14.911], [4.808, 10.269, 11.837], [6.816, 3.789, 8.922], [6.88, 1.986, 5.365], [7.811, 8.13, 5.6], [4.512, 8.522, 9.045], [0.859, 4.606, 8.517], [9.734, 9.639, 13.766], [10.205, 0.64, 13.485], [1.22, 8.806, 6.711], [1.344, 3.75, 11.32], [5.798, 5.14, 10.63], [9.922, 4.499, 5.974], [8.8, 5.603, 5.579], [1.813, 5.718, 7.822], [5.887, 7.891, 8.527], [1.899, 4.167, 16.418], [10.425, 3.552, 12.013], [6.412, 10.381, 12.147], [4.932, 5.23, 7.978], [3.539, 5.602, 5.756], [9.671, 7.447, 12.342], [4.685, 0.891, 14.877], [0.9, 5.006, 5.458], [4.664, 9.367, 10.412], [1.641, 7.489, 9.262], [8.22, 8.055, 10.109], [8.568, 5.613, 10.67], [4.967, 3.49, 6.063], [1.839, 7.519, 5.968], [2.49, 4.173, 12.315], [8.409, 1.913, 5.94], [7.998, 6.759, 7.816], [3.024, 1.074, 8.302], [6.424, 6.029, 21.977], [7.536, 4.279, 21.686], [5.01, 11.034, 19.333], [10.257, 0.777, 21.489], [0.814, 2.584, 19.891], [7.867, 2.53, 23.5], [3.166, 9.379, 15.784], [5.058, 2.526, 23.452], [10.256, 4.272, 21.485], [3.76, 0.776, 23.076], [4.282, 6.724, 16.03], [2.288, 0.776, 21.684], [7.538, 0.781, 21.687], [2.261, 7.433, 15.8], [1.172, 2.526, 21.966], [6.292, 6.32, 19.877], [1.174, 9.526, 21.968], [2.616, 9.527, 23.498], [2.615, 2.529, 23.492], [9.012, 4.276, 23.074], [1.174, 6.025, 21.967], [10.21, 4.346, 19.32], [4.001, 9.164, 18.918], [8.214, 0.84, 19.067], [6.425, 9.53, 21.975], [6.92, 7.648, 17.41], [0.256, 7.708, 19.266], [8.141, 4.152, 19.357], [5.008, 0.779, 21.493], [7.402, 2.572, 18.353], [7.448, 5.811, 18.349], [9.011, 0.779, 23.076], [7.869, 6.027, 23.503], [8.861, 3.129, 13.081], [10.31, 2.527, 23.445], [5.058, 6.028, 23.451], [2.286, 7.776, 21.685], [6.422, 2.53, 21.976], [9.391, 9.137, 18.785], [3.324, 3.929, 17.127], [3.761, 7.775, 23.077], [3.758, 4.276, 23.076], [7.638, 9.586, 18.066], [10.255, 7.775, 21.485], [5.058, 9.526, 23.448], [4.601, 3.979, 14.715], [2.615, 6.026, 23.497], [0.732, 11.041, 17.545], [7.701, 2.508, 16.362], [9.014, 7.777, 23.076], [7.868, 9.533, 23.502], [3.313, 1.128, 18.58], [9.828, 3.087, 16.197], [5.892, 2.412, 19.768], [5.007, 7.777, 21.492], [10.31, 6.024, 23.442], [5.007, 4.277, 21.493], [2.287, 4.278, 21.68], [10.31, 9.522, 23.444], [8.736, 4.9, 16.907], [1.219, 9.626, 19.754], [6.336, 9.446, 19.764], [6.977, 2.467, 13.914], [6.723, 0.964, 15.553], [1.436, 8.0, 17.525], [7.536, 7.78, 21.692], [10.262, 0.852, 19.223], [2.344, 9.995, 17.949], [1.057, 5.891, 19.879], [3.763, 6.275, 19.019], [1.927, 5.539, 15.6], [9.284, 6.408, 18.965], [9.594, 1.739, 14.579], [6.669, 5.792, 15.235], [1.351, 2.96, 15.496], [4.818, 7.615, 19.59], [9.4, 4.345, 14.565], [7.625, 3.148, 11.33], [4.712, 4.89, 16.337], [0.718, 4.306, 17.513], [9.545, 2.583, 18.14], [5.97, 7.467, 15.828], [8.014, 10.176, 16.213], [7.506, 1.101, 11.439], [1.091, 7.837, 14.258], [8.56, 5.785, 15.325], [3.022, 2.292, 13.508], [5.762, 9.13, 15.143], [5.92, 4.434, 17.713], [4.106, 9.45, 13.125], [6.254, 4.194, 14.105], [3.955, 4.188, 19.4]]}, "notes_on_the_results": {"known_limit": "Where our DFT code holds a lanthanide's 4f shell in the core, it uses pslibrary's PAW files with an added f projector. That projector was set by agreement with VASP, so a repeat in VASP isn't wholly independent. "}, "run_times": ["melt and quench of 2 cells with the learned potential PET-MAD, 64 runs (164 atoms): 2,640 to 5,559 s each on 4 vCPUs (AMD EPYC, Intel Xeon).", "r²SCAN relaxation in our DFT code, 128 runs (164 atoms): 117 to 1,167 s each on 16 vCPUs (AMD EPYC, Intel Xeon).", "HSE06 single point in our DFT code, 4 runs (164 atoms): 481 to 775 s each on 16 vCPUs (AMD EPYC, Intel Xeon)."]}